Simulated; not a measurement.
{"series": "Ions by the loss of I from GaBr₃₋ₙIₙ, in the gas", "what_changes": "the number of Br ligands that I replaces, n", "about": "These values are gathered from the members' own records, and the series may have further members that aren't given here. A pair of members is compared in the methods that have both. The methods disagree on it if two put it in opposite orders, each by more than any stated margin, and it's otherwise too close to tell if one is within that margin. Signs are counted likewise. A percentage is null where the mean size is within the margin. Agreement between methods doesn't show that they're right.", "quantities": [{"quantity": "the threshold at 0 K of dissociative attachment, with the electron on what is lost, in eV", "methods_and_checks": ["A threshold is the least energy that an electron has to bring for the parts at rest, with no barrier or resonance calculated, and a negative one means that the step gives out energy. Single points in PySCF, in a triple-zeta basis with diffuse functions (quadruple zeta for CCSD(T)), on ωB97X-D3(BJ) structures, with a shared spin–orbit shift and, unless the value is vertical, zero-point energy. A member may never have been made. Each ion has the lowest form that any start reached. Other isomers weren't searched for, and may lie lower. Thresholds of attachment aren't checked against measurements."], "members": [{"member": "e⁻ + GaBr2I → GaBr2 + I⁻", "ωB97M-V": -0.18, "PBE0-D3(BJ)": -0.13, "r²SCAN-D4": -0.2, "B2GP-PLYP-D3(BJ)": -0.03, "CCSD(T)": -0.1}, {"member": "e⁻ + GaI3 → GaI2 + I⁻", "ωB97M-V": -0.25, "PBE0-D3(BJ)": -0.2, "r²SCAN-D4": -0.27, "B2GP-PLYP-D3(BJ)": -0.1, "CCSD(T)": -0.17}], "agreement": {"margin": 0.05, "all methods": {"on_each_member's_sign": {"agree": 1, "disagree": 0, "too_close_to_tell": 1}, "on_each_pair's_order": {"agree": 1, "disagree": 0}}, "PBE0-D3(BJ) against ωB97M-V": {"on_each_member's_sign": {"agree": 2, "disagree": 0}, "on_each_pair's_order": {"agree": 1, "disagree": 0}, "mean_difference": 0.05, "mean_absolute_difference_as_percent_of_the_mean_size": 23.3, "mean_absolute_difference_in_changes_between_members_as_percent_of_their_mean_size": 0.0}, "r²SCAN-D4 against ωB97M-V": {"on_each_member's_sign": {"agree": 2, "disagree": 0}, "on_each_pair's_order": {"agree": 1, "disagree": 0}, "mean_difference": -0.02, "mean_absolute_difference_as_percent_of_the_mean_size": 9.3, "mean_absolute_difference_in_changes_between_members_as_percent_of_their_mean_size": 0.0}, "B2GP-PLYP-D3(BJ) against ωB97M-V": {"on_each_member's_sign": {"agree": 1, "disagree": 0, "too_close_to_tell": 1}, "on_each_pair's_order": {"agree": 1, "disagree": 0}, "mean_difference": 0.15, "mean_absolute_difference_as_percent_of_the_mean_size": 69.8, "mean_absolute_difference_in_changes_between_members_as_percent_of_their_mean_size": 0.0}, "CCSD(T) against ωB97M-V": {"on_each_member's_sign": {"agree": 2, "disagree": 0}, "on_each_pair's_order": {"agree": 1, "disagree": 0}, "mean_difference": 0.08, "mean_absolute_difference_as_percent_of_the_mean_size": 37.2, "mean_absolute_difference_in_changes_between_members_as_percent_of_their_mean_size": 0.0}}}, {"quantity": "the threshold at 0 K of dissociative ionisation, in eV", "methods_and_checks": ["A threshold is the least energy that an electron has to bring for the parts at rest, with no barrier or resonance calculated, and a negative one means that the step gives out energy. Single points in PySCF, in a triple-zeta basis with diffuse functions (quadruple zeta for CCSD(T)), on ωB97X-D3(BJ) structures, with a shared spin–orbit shift and, unless the value is vertical, zero-point energy. A member may never have been made. Each ion has the lowest form that any start reached. Other isomers weren't searched for, and may lie lower. The check that follows covers only the members that are marked as within it. On 16 measured thresholds of dissociative ionisation (of halomethanes, three hydrides and three carbonyls), ωB97M-V is off by a mean of 0.25 eV (2.1%), which passes the limit of 3% that was set beforehand, as do its trends."], "members": [{"member": "e⁻ + GaBr2I → GaBr2⁺ + I + 2 e⁻", "ωB97M-V": 10.57, "PBE0-D3(BJ)": 10.69, "r²SCAN-D4": 10.75, "B2GP-PLYP-D3(BJ)": 10.66, "CCSD(T)": 10.64}, {"member": "e⁻ + GaI3 → GaI2⁺ + I + 2 e⁻", "ωB97M-V": 10.1, "PBE0-D3(BJ)": 10.2, "r²SCAN-D4": 10.23, "B2GP-PLYP-D3(BJ)": 10.13, "CCSD(T)": 10.1}], "agreement": {"margin": 0.05, "all methods": {"on_each_member's_sign": {"agree": 2, "disagree": 0}, "on_each_pair's_order": {"agree": 1, "disagree": 0}}, "PBE0-D3(BJ) against ωB97M-V": {"on_each_member's_sign": {"agree": 2, "disagree": 0}, "on_each_pair's_order": {"agree": 1, "disagree": 0}, "mean_difference": 0.11, "mean_absolute_difference_as_percent_of_the_mean_size": 1.1, "mean_absolute_difference_in_changes_between_members_as_percent_of_their_mean_size": 4.3}, "r²SCAN-D4 against ωB97M-V": {"on_each_member's_sign": {"agree": 2, "disagree": 0}, "on_each_pair's_order": {"agree": 1, "disagree": 0}, "mean_difference": 0.155, "mean_absolute_difference_as_percent_of_the_mean_size": 1.5, "mean_absolute_difference_in_changes_between_members_as_percent_of_their_mean_size": 10.6}, "B2GP-PLYP-D3(BJ) against ωB97M-V": {"on_each_member's_sign": {"agree": 2, "disagree": 0}, "on_each_pair's_order": {"agree": 1, "disagree": 0}, "mean_difference": 0.06, "mean_absolute_difference_as_percent_of_the_mean_size": 0.6, "mean_absolute_difference_in_changes_between_members_as_percent_of_their_mean_size": 12.8}, "CCSD(T) against ωB97M-V": {"on_each_member's_sign": {"agree": 2, "disagree": 0}, "on_each_pair's_order": {"agree": 1, "disagree": 0}, "mean_difference": 0.035, "mean_absolute_difference_as_percent_of_the_mean_size": 0.3, "mean_absolute_difference_in_changes_between_members_as_percent_of_their_mean_size": 14.9}}}, {"quantity": "the threshold at 0 K of dissociative attachment, with the electron on what remains, in eV", "methods_and_checks": ["A threshold is the least energy that an electron has to bring for the parts at rest, with no barrier or resonance calculated, and a negative one means that the step gives out energy. Single points in PySCF, in a triple-zeta basis with diffuse functions (quadruple zeta for CCSD(T)), on ωB97X-D3(BJ) structures, with a shared spin–orbit shift and, unless the value is vertical, zero-point energy. A member may never have been made. Each ion has the lowest form that any start reached. Other isomers weren't searched for, and may lie lower. Thresholds of attachment aren't checked against measurements."], "members": [{"member": "e⁻ + GaBr2I → GaBr2⁻ + I", "ωB97M-V": -0.42, "PBE0-D3(BJ)": -0.2, "r²SCAN-D4": -0.19, "B2GP-PLYP-D3(BJ)": -0.19, "CCSD(T)": -0.32}, {"member": "e⁻ + GaI3 → GaI2⁻ + I", "ωB97M-V": -0.54, "PBE0-D3(BJ)": -0.3, "r²SCAN-D4": -0.29, "B2GP-PLYP-D3(BJ)": -0.27, "CCSD(T)": -0.42}], "agreement": {"margin": 0.05, "all methods": {"on_each_member's_sign": {"agree": 2, "disagree": 0}, "on_each_pair's_order": {"agree": 1, "disagree": 0}}, "PBE0-D3(BJ) against ωB97M-V": {"on_each_member's_sign": {"agree": 2, "disagree": 0}, "on_each_pair's_order": {"agree": 1, "disagree": 0}, "mean_difference": 0.23, "mean_absolute_difference_as_percent_of_the_mean_size": 47.9, "mean_absolute_difference_in_changes_between_members_as_percent_of_their_mean_size": 16.7}, "r²SCAN-D4 against ωB97M-V": {"on_each_member's_sign": {"agree": 2, "disagree": 0}, "on_each_pair's_order": {"agree": 1, "disagree": 0}, "mean_difference": 0.24, "mean_absolute_difference_as_percent_of_the_mean_size": 50.0, "mean_absolute_difference_in_changes_between_members_as_percent_of_their_mean_size": 16.7}, "B2GP-PLYP-D3(BJ) against ωB97M-V": {"on_each_member's_sign": {"agree": 2, "disagree": 0}, "on_each_pair's_order": {"agree": 1, "disagree": 0}, "mean_difference": 0.25, "mean_absolute_difference_as_percent_of_the_mean_size": 52.1, "mean_absolute_difference_in_changes_between_members_as_percent_of_their_mean_size": 33.3}, "CCSD(T) against ωB97M-V": {"on_each_member's_sign": {"agree": 2, "disagree": 0}, "on_each_pair's_order": {"agree": 1, "disagree": 0}, "mean_difference": 0.11, "mean_absolute_difference_as_percent_of_the_mean_size": 22.9, "mean_absolute_difference_in_changes_between_members_as_percent_of_their_mean_size": 16.7}}}]}